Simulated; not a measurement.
{"formula": "Rb2Sb2Se3S", "space_group": "P1", "property": "point defect", "of": {"defect": "N on Se's site", "site": ["Se", "1a", 0.8017, 0.6285, 0.4579]}, "method": {"name": "r²SCAN+rVV10 supercell at one k-point, searched from several starting structures in PBEsol, corrected for its size, and set against HSE06's band edges", "program": "VASP 6.6.1, with our DFT code for the band edges and the permittivity, and pydefect 0.10.1 for the correction", "known_error": "Twenty-four acceptors' levels were 0.26 eV from measured ones on average, and mostly too deep, and localised holes were up to 0.8 eV too deep; formation energies were 0.5 eV off for Schottky and Frenkel pairs, nearly all in halides, and a like calculation of neutral oxygen vacancies was 0.8 eV off."}, "notes": ["N₂ is taken as no richer than at 1000 K and 1 bar, and all else is at 0 K.", "Only the nearest neighbours are listed, so longer bonds may be left out.", "The remaining notes are on the crystal's structure and ground state.", "The gap in r²SCAN+rVV10 is typically 20 to 30% too narrow, by our tests."], "caution": "Some of these results are doubtful; see the notes after them.", "values": {"host_band_gap_eV": 2.14, "stable_charges": [0, -1], "further_charges_may_be_stable": true, "transition_levels": [{"charges": "0/-1", "above_valence_band_eV": 0.88, "below_conduction_band_eV": 1.26, "kind": "hole localised at the defect"}], "formation_energy_with_fermi_level_at_valence_band_top_eV": {"0": 2.85, "-1": 3.73}, "formation_energy_with_fermi_level_in_mid_gap_eV": 2.66, "growth_for_these_energies": {"favours_the_defect": "most", "chemical_potentials_from_elements_at_0_K_eV": {"N": -1.03, "Se": -0.65}, "in_equilibrium_with": ["the phases into which the crystal would decompose, in its place", "N₂ gas at 1000 K and 1 bar", "elemental Sb", "solid RbSbSe₂ from the Materials Project", "solid Rb₃SbSe₃ from the Materials Project"]}, "unpaired_electrons": {"0": 1, "-1": 0}}, "structure": {"cell": {"a": 6.63, "b": 6.794, "c": 7.117, "alpha": 113.72, "beta": 106.92, "gamma": 93.58}, "sites": [["Rb", "1a", 0, 0, 0], ["Rb", "1a", 0.3137, 0.7146, 0.4805], ["Sb", "1a", 0.5668, 0.44, 0.9929], ["Sb", "1a", 0.7319, 0.2567, 0.4662], ["Se", "1a", 0.3674, 0.2346, 0.5242], ["Se", "1a", 0.8017, 0.6285, 0.4579], ["Se", "1a", 0.9313, 0.4637, 0.9297], ["S", "1a", 0.5105, 0.0928, 0.0101]], "relaxed_in": "r²SCAN+rVV10", "starting_structure": "a calculated one from the Open Quantum Materials Database"}, "ground_state": {"method": "r²SCAN+rVV10", "program": "our DFT code", "energy_above_hull_meV_per_atom": 21, "magnetic_order": "none"}, "notes_on_the_results": {"notes": ["Charges from +1 to −1 were calculated, in a supercell of 48 atoms whose images lie 12.6 Å apart. There, at one mean-value k-point, away from Γ, VASP relaxed eleven defect structures with PBEsol, and then, with r²SCAN+rVV10, the best at each charge that the defect held. A relaxation stops, often at its first step in the second functional, once it is predicted to gain under 4 meV more in the first or 8 meV in the second, and that gain is counted. One that runs out of steps may have up to 50 meV left. The size correction (after Kumagai and Oba) uses a static permittivity of 5 to 32 by axis. Of three sites it is on the one that is lowest at a charge of −1, by 0.01 and 0.06 eV in PBEsol. Its other charges were started only there, and on another site its levels may differ.", "Aligned by the mean electrostatic potential, HSE06's valence-band top lies 0.22 eV below r²SCAN+rVV10's, and its conduction-band bottom 0.28 eV above r²SCAN+rVV10's, whose gap is 1.64 eV with the supercell's settings. These values leave out spin–orbit coupling, which narrows the ground state's gap by 0.05 eV. Unless it is said below, a deep level stays put while those edges move, so its depth changes by that edge's shift.", "At the level (0/−1) the hole is localised on and around one N (one with 3 Rb and 2 Sb neighbours). Its energy is taken from the orbital that it empties, in the distorted cell with that orbital filled, since r²SCAN would spread it out, and moves with the valence-band top from r²SCAN to HSE06. In our tests holes that spread this far over their neighbours came out 0.2 to 0.3 eV too deep in a cell of the usual size. It isn't known whether the defect can turn positive, since no starting structure put a second hole into the first one's distortion.", "At a charge of −1, it has 2 Sb at 2.02 to 2.07 Å and 3 Rb at 3.14 to 3.33 Å, where Se had 2 Sb at 2.57 to 2.89 Å and 3 Rb at 3.35 to 3.43 Å, and lies 0.4 Å off the site, and one Sb atom has moved 0.7 Å towards the defect's site. At a charge of 0 the defect has the localised hole. 26% of its orbital is on one N, with 23% in all on two Sb, 14% on one S and 25% in all on three Se nearby. The N's 2 bonds to Sb, of 2.02 to 2.07 Å, hardly change, and its 3 bonds to Rb, of 3.14 to 3.33 Å, lengthen by between 0.06 and 0.10 Å.", "These energies put the crystal 21 meV per atom above its competing phases of other formulas, which is within the functional's error, so it is taken as level with them, which narrows the chemical potentials' range or fixes them.", "The following capture's numbers are only for information, and aren't settled, since the carrier is loosely trapped, and in GaN such a one's emission came out 0.8 eV too low. At a charge of 0 the defect can capture an electron from the conduction-band bottom, which frees 1.26 eV. The atoms then move, by 3.0 amu^½ Å in mass-weighted distance, and give 0.38 eV to phonons, so the emission peaks at 0.88 eV. Of that relaxation, 0.16 eV is the correction for the cell's size, mostly for the ions' polarisation beyond it. The motion and its forces are only those within the cell. By the forces that set off that motion, the phonons' mean energy is 22 meV, and so the Huang–Rhys factor is 17. That makes the band 0.22 eV wide at half its height in the cold, and 0.34 eV at 300 K. The two states' parabolas cross 0.52 eV up, which is the classical barrier to capture without light. Any error in HSE06's gap passes into these energies.", "At a charge of +1 at least one starting structure didn't settle, or rearranged the whole cell, and is left out.", "These further numbers aren't settled. A state at a charge of +1 isn't counted, since this method can't put a further, loosely held hole on the same footing as the trapped first one. If it is counted, then by r²SCAN+rVV10's own states, at +1, 0 and −1, without the trapped one, (+1/0) lies 0.08 eV above the valence-band top.", "By this method a hole also traps itself in the perfect crystal, by perhaps 0.24 eV, so no more than the rest of its depth binds it to the defect."]}, "run_times": {"this_property": ["Our DFT code, r²SCAN single point (8 atoms, 36 k-points): 9 s on 4 vCPUs (Intel Xeon).", "Our DFT code, r²SCAN single point (8 atoms, 150 k-points): 10 s on 16 vCPUs (Intel Xeon).", "Our DFT code, r²SCAN single point with band energies (8 atoms, 36 k-points, bands at 155 k-points): 17 s on 16 vCPUs (Intel Xeon).", "Our DFT code, r²SCAN single point with band energies, 4 runs (8 atoms): from 15 s (36 k-points, bands at 15 k-points) to 26 s (36 k-points, bands at 80 k-points) on 4 vCPUs (Intel Xeon), summing to 81 s.", "Our DFT code, HSE06 single point with band energies (8 atoms, 48 k-points, bands at 3 k-points): 3.4 min on 16 vCPUs (Intel Xeon).", "Our DFT code, r²SCAN DFPT Γ-point phonons, permittivity and Born charges with their ground state (8 atoms, 4×4×4 k-mesh, further k-points of its own for the field's response): 54 s on 16 vCPUs (AMD EPYC).", "pydefect, finite-size charge corrections, 15 runs: 1 to 2 s each on 4 vCPUs (AMD EPYC), summing to 27 s.", "Its runs, timed or not, include those on the perfect crystal, and any on an element, but not those behind its hull of competing phases."]}}